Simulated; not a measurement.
{"formula": "Y2Au4ZnSi3", "space_group": "P-4m2", "property": "Mössbauer parameters", "of": {"nucleus": "197Au"}, "method": {"name": "r²SCAN", "program": "dft", "known_error": "Those of linear gold(I) were 11 to 38% too small, and those of square-planar gold(III) up to 1.9 mm/s off, most of all where the measured one is near zero."}, "notes": ["Spin–orbit coupling is left out, which can move the gradients at and beside Au. In our tests it moved some heavy elements' by next to nothing, and Bi's in Bi₂Se₃ by over half.", "The line was fitted to shifts from −1.47 to +2.45 mm/s, so one outside that range may be further off."], "structure": {"cell": {"a": 4.192, "c": 10.57}, "sites": [["Y", "2g", 0, 0.5, 0.2426], ["Au", "1a", 0, 0, 0], ["Au", "1b", 0.5, 0.5, 0], ["Au", "2g", 0, 0.5, 0.6373], ["Zn", "1c", 0.5, 0.5, 0.5], ["Si", "1d", 0, 0, 0.5], ["Si", "2g", 0, 0.5, 0.8626]], "relaxed_in": "r²SCAN", "starting_structure": "a calculated one from the Alexandria database"}, "values": {"sites": {"Au1": {"isomer_shift_mm_per_s": null, "quadrupole_splitting_mm_per_s": -1.4, "Vzz_1e21_V_per_m2": -13.2, "asymmetry": 0, "Vzz_axis": "along c"}, "Au2": {"isomer_shift_mm_per_s": null, "quadrupole_splitting_mm_per_s": -1.23, "Vzz_1e21_V_per_m2": -11.6, "asymmetry": 0, "Vzz_axis": "along c"}, "Au3": {"isomer_shift_mm_per_s": null, "quadrupole_splitting_mm_per_s": -0.67, "Vzz_1e21_V_per_m2": -5.8, "asymmetry": 0.75, "Vzz_axis": "along c (towards a neighbouring Si)"}}}, "ground_state": {"method": "r²SCAN", "program": "dft", "energy_above_hull_meV_per_atom": 14, "magnetic_order": "none"}, "notes_on_the_results": {"notes": ["The parameters are for atoms at rest. Velocities are for the γ ray of 77.3 keV. The splitting has the sign of eQVzz, for the ground level's tabulated quadrupole moment Q of +547 mb (Stone, IAEA, INDC(NDS)-0833, 2021). A site's number counts its element's sites in the structure's order.", "At Au1 the isomer shift comes out as +2.30 mm/s.", "At Au2 the isomer shift comes out as +2.34 mm/s.", "At Au3 the isomer shift comes out as +4.46 mm/s.", "By Löwdin's projections in the DFT code, Au1's d orbitals hold 9.58 electrons, and dxy + dx²−y² − (dxz + dyz)/2 − dz² is +0.04, with z along the axis of Vzz; Au2's d orbitals hold 9.58 electrons, and dxy + dx²−y² − (dxz + dyz)/2 − dz² is +0.03, with z along the axis of Vzz; Au3's d orbitals hold 9.55 electrons, and dxy + dx²−y² − (dxz + dyz)/2 − dz² is +0.04, with z along the axis of Vzz. These counts move charge from anions to cations, so they compare only between sites with like neighbours, and to about 0.03 electron. A positive imbalance makes Vzz more positive, but uneven p orbitals, which aren't counted, often outweigh it.", "The isomer shift is against a source in Pt, from the density at the nucleus by a straight line that is fitted to the measured shifts of 12 sites. It misses those by nearly a fifth of their range, so the shift isn't given as a value."]}, "run_times": {"this_property": ["r²SCAN single point with electric field gradients (10 atoms, 2,250 k-points): 1.9 min on 4 vCPUs (Intel Xeon).", "r²SCAN single point with electric field gradients on a coarser k-mesh as a check (10 atoms, 968 k-points): 1.7 min on 4 vCPUs (Intel Xeon).", "r²SCAN single point (10 atoms, 486 k-points): 34 s on 4 vCPUs (AMD EPYC).", "Together these used 17 vCPU-minutes."]}}